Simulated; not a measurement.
{"formula": "ScZnSn2", "space_group": "P4/mmm", "property": "Mössbauer parameters", "of": {"nucleus": "119Sn"}, "method": {"name": "r²SCAN", "program": "dft", "known_error": "In our tests its isomer shifts missed 27 measured ones by 0.12 mm/s on average, and its splittings were typically a quarter off, and too large for tin(II)."}, "notes": ["The parameters are for atoms at rest. Velocities are for the γ ray of 23.87 keV. The splitting has the sign of eQVzz, for the excited level's tabulated quadrupole moment Q of −132 mb (Stone, IAEA, INDC(NDS)-0833, 2021).", "The isomer shift is against CaSnO₃ or SnO₂, from the density at the nucleus by a straight line that is fitted to the measured shifts of 27 sites. How well it ranks similar crystals hasn't been tested.", "Spin–orbit coupling is left out, which can move the gradients at and beside Sn. In our tests it moved some heavy elements' by next to nothing, and Bi's in Bi₂Se₃ by over half.", "The remaining notes are on the crystal's structure and ground state.", "r²SCAN puts grey tin, the reference for Sn, about 0.1 eV per atom too far below white tin, the metal (against the real difference in Mehl et al., arXiv:2010.07168). So a metal's formation energy can be about 0.1 eV too high for each Sn atom, as our fit to measured intermetallics also finds, with a wide scatter. That changes its energy above the hull only where elemental Sn is a competing phase."], "values": {"sites": {"Sn": {"isomer_shift_mm_per_s": 2.27, "quadrupole_splitting_mm_per_s": -1.45, "Vzz_1e21_V_per_m2": 17.0, "asymmetry": 0.41, "Vzz_axis": "at right angles to c"}}}, "structure": {"cell": {"a": 4.51, "c": 4.168}, "sites": [["Sc", "1a", 0, 0, 0], ["Zn", "1c", 0.5, 0.5, 0], ["Sn", "2e", 0, 0.5, 0.5]], "relaxed_in": "r²SCAN", "starting_structure": "a calculated one from the Alexandria database"}, "ground_state": {"method": "r²SCAN", "program": "dft", "energy_above_hull_meV_per_atom": 94, "magnetic_order": "none"}, "notes_on_the_results": {"notes": ["By Löwdin's projections, Sn's valence shell holds 1.55 s and 3.04 p electrons, of which the p orbital along the axis of Vzz holds 0.89 electrons, and the two across it 1.07 each on average. These counts move charge from anions to cations, so they compare only between sites with like neighbours, and to about 0.03 electron. In our tests an imbalance of under 0.2 electron followed the gradient poorly. In a few test crystals an s electron was worth about +3.6 mm/s of shift, and a p electron −0.4.", "The remaining notes are on the crystal's structure and ground state.", "Another structure of this formula, one built by analogy in space group P4/nmm, lies 67 meV per atom below the crystal."]}, "run_times": {"this_property": ["r²SCAN single point with electric field gradients (4 atoms, 11,664 k-points): 16 s on 16 vCPUs (AMD EPYC).", "r²SCAN single point with electric field gradients (4 atoms, 4,536 k-points): 27 s on 4 vCPUs (AMD EPYC).", "r²SCAN single point (4 atoms, 2,592 k-points): 24 s on 4 vCPUs (AMD EPYC).", "Together these used 7.7 vCPU-minutes."]}}